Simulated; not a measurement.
{"formula": "CaLaCr2O6", "space_group": "Pmn2_1", "property": "infrared spectrum", "method": {"name": "PBEsol+U (U = 2.8 eV on Cr), from the harmonic vibrations at Γ and the Born charges", "program": "dft", "known_error": "In our tests of r²SCAN on 200 measured infrared and Raman lines of 41 crystals, half of the frequencies were within 1.6% and nine in ten within 7%, soft ones worst, but no intensity was compared with a measurement; none of those tests was on a magnet or was in PBEsol+U."}, "notes": ["By symmetry, the optical modes are 13A2, seen in Raman spectra alone; and 16A1 + 12B1 + 16B2, seen in both Raman and infrared spectra.", "Only a few kinds of bond are examined in naming a mode's motion, so it may also stretch others.", "The magnetic order has less symmetry than the atoms, and the modes are averaged over its domains, so any splitting that it causes is left out.", "The lines are at their harmonic, transverse frequencies. Stability away from Γ wasn't calculated. Intensities are areas, averaged over directions and for a mole of the formula as it's written. A relative one has the largest as 100, and is null where symmetry forbids the line. Brackets give the direction of the field that is absorbed. Only the main shares of the kinetic energy are given.", "The remaining notes are on the crystal's structure and ground state.", "In our tests on oxides, the gap in r²SCAN with a U missed measured ones by 0.5 eV on average, and was about as often too wide as too narrow.", "r²SCAN+U can choose the wrong magnetic order, or give one to a crystal that really has none."], "caution": "Some of these results are doubtful; see the notes after them.", "structure": {"cell": {"a": 7.723, "b": 5.372, "c": 5.375}, "sites": [["Ca", "2a", 0, 0.2157, 0], ["La", "2a", 0, 0.7287, 0.4919], ["Cr", "4b", 0.2496, 0.2512, 0.4942], ["O", "2a", 0, 0.2602, 0.5642], ["O", "2a", 0, 0.764, 0.9352], ["O", "4b", 0.2132, 0.4653, 0.2083], ["O", "4b", 0.2189, 0.9705, 0.2732]], "relaxed_in": "r²SCAN+U (U = 1 eV on Cr)", "starting_structure": "a calculated one from the Materials Project"}, "values": {"infrared_active_lines": 44, "strongest_line_cm-1": null}, "ground_state": {"method": "r²SCAN+U", "program": "dft", "energy_above_hull_meV_per_atom": 23, "magnetic_order": "antiferromagnetic"}, "notes_on_the_results": {"notes": ["In r²SCAN+U the gap is under 0.3 eV, so the crystal was relaxed again in PBEsol+U, with a U of 2.8 eV on Cr. These results are for that crystal, and the structure that is given is the one from which it began. The new cell is 1.4% smaller, and its gap on the k-mesh is 0.21 eV. In PBEsol+U the least direct gap is only 0.29 eV, under our limit of 0.3 eV, below which the response to a field may not be converged. So the spectrum's numbers are only as calculated, and none but the number of lines counts as a value.", "The second strongest line, at 366 cm⁻¹, is 94% as strong as the strongest, so a small error could make them change places.", "The Born charges, as means over directions and each element's atoms, are 2.61 for Ca, 4.28 for La, 4.61 for Cr and −2.68 for O. A line's dipole needn't follow from the mean Born charges, since their principal values run from 2.28 to 7.15 for Cr and from −6.22 to −1.33 for O.", "The remaining notes are on the crystal's structure and ground state.", "In its magnetic order, a distortion strains the crystal by up to 0.7% and shifts atoms by up to 0.03 Å, which is averaged out in the structure that is given."]}, "run_times": {"this_property": ["PBEsol+U single point, 8 runs (40 atoms, spin-polarised): from 23 s (3×3×3 k-mesh) to 81 s (128 k-points) on 16 vCPUs (Intel Xeon), summing to 5.5 min.", "PBEsol+U search for the lowest filling of the orbitals (40 atoms, 8 k-points, spin-polarised, light settings): 17 min on 4 vCPUs (Intel Xeon).", "PBEsol+U relaxation (40 atoms, 48 k-points, spin-polarised, 7 steps): 2.1 min on 16 vCPUs (Intel Xeon).", "PBEsol+U single point with band energies, 4 runs (40 atoms, 96 k-points, spin-polarised): from 62 s (bands at 15 k-points) to 3.5 min (bands at 115 k-points) on 16 vCPUs (Intel Xeon), summing to 7.7 min.", "PBEsol+U DFPT Γ-point phonons, permittivity and Born charges with their ground state (40 atoms, 96 k-points, 7×7×7 k-mesh for the density and further k-points of its own for the field's response, spin-polarised): 25 min on 32 vCPUs (Intel Xeon).", "Together these used 18 vCPU-hours."]}}